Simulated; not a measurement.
{"formula": "Ba12Pt5As", "space_group": "C2/m", "property": "electric field gradients and quadrupole couplings", "method": {"name": "r²SCAN+rVV10", "program": "dft", "known_error": "In our tests on 74 crystals, 83 quadrupole couplings of various elements lay typically 10% from the measured ones, and within 25% four times in five, though small ones can be far off."}, "notes": ["The gradients are for atoms at rest. Vzz is the tensor's principal value of largest size. A coupling is the size of eQVzz/h, for the isotope's tabulated quadrupole moment Q (Stone, IAEA, INDC(NDS)-0833, 2021). A site's number counts its element's sites in the structure's order.", "Spin–orbit coupling is left out, which can move the gradients at and beside Pt. In our tests it moved some heavy elements' by next to nothing, and Bi's in Bi₂Se₃ by over half."], "caution": "Some of these results are doubtful; see the notes after them.", "values": {"sites": {"Ba1": {"Vzz_1e21_V_per_m2": -7.96, "asymmetry": 0.01, "isotope": "137Ba", "quadrupole_coupling_size_MHz": 45.4, "highest_NQR_line_MHz": 22.7}, "Ba2": {"Vzz_1e21_V_per_m2": 0.45, "asymmetry": 0.39, "isotope": "137Ba", "quadrupole_coupling_size_MHz": 2.55, "highest_NQR_line_MHz": 1.3}, "Ba3": {"Vzz_1e21_V_per_m2": 0.1, "asymmetry": 0.88, "isotope": "137Ba", "quadrupole_coupling_size_MHz": 0.57, "highest_NQR_line_MHz": 0.32}, "Ba4": {"Vzz_1e21_V_per_m2": -7.98, "asymmetry": 0.02, "isotope": "137Ba", "quadrupole_coupling_size_MHz": 45.5, "highest_NQR_line_MHz": 22.8}, "Pt1": {"Vzz_1e21_V_per_m2": null}, "Pt2": {"Vzz_1e21_V_per_m2": null}, "Pt3": {"Vzz_1e21_V_per_m2": null}, "As": {"Vzz_1e21_V_per_m2": 1.45, "asymmetry": 0.11, "Vzz_axis": "at 58° to its shortest bond (to Ba)", "isotope": "75As", "quadrupole_coupling_size_MHz": 10.9, "highest_NQR_line_MHz": 5.46}}}, "structure": {"cell": {"a": 7.937, "b": 13.75, "c": 15.33, "beta": 99.75}, "sites": [["Ba", "4i", 0.1972, 0, 0.6133], ["Ba", "4i", 0.3692, 0, 0.1099], ["Ba", "8j", 0.1305, 0.1667, 0.8897], ["Ba", "8j", 0.2069, 0.3301, 0.6134], ["Pt", "2a", 0, 0, 0], ["Pt", "4g", 0, 0.333, 0], ["Pt", "4h", 0, 0.1668, 0.5], ["As", "2d", 0, 0.5, 0.5]], "relaxed_in": "r²SCAN+rVV10", "starting_structure": "a calculated one from the Alexandria database"}, "ground_state": {"method": "r²SCAN+rVV10", "program": "dft", "energy_above_hull_meV_per_atom": 42, "magnetic_order": "none"}, "notes_on_the_results": {"notes": ["In 10²¹ V/m², Vzz comes out as −2.54 (asymmetry 0.36) at Pt1, −2.29 (asymmetry 0.15) at Pt2 and −4.0 (asymmetry 0.08) at Pt3. That isn't given as a value, since it's what is left of large parts that cancel, on which our codes have disagreed.", "By Löwdin's projections, As's p orbital along the axis of Vzz holds 1.35 electrons, and the two across it 1.34 each on average. These counts move charge from anions to cations, so they compare only between sites with like neighbours, and to about 0.03 electron. In our tests an imbalance of under 0.2 electron followed the gradient poorly.", "At Ba1, Ba2, Ba3 and Ba4, a coarser mesh of k-points may change the gradient by up to a quarter, or by 0.04 × 10²¹ V/m² where it is small.", "Where the asymmetry is near 1, Vzz's sign and axis say little."]}, "run_times": {"this_property": ["r²SCAN+rVV10 single point with electric field gradients, 2 runs (18 atoms): 34 s (120 k-points) and 62 s (256 k-points) on 16 vCPUs (Intel Xeon).", "r²SCAN+rVV10 single point (18 atoms, 120 k-points): 55 s on 16 vCPUs (Intel Xeon).", "Together these used 40 vCPU-minutes."]}}